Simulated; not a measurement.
{"formula": "GaVO3", "space_group": "P2_1/m", "property": "magnetic ordering temperature, exchange couplings and magnons", "method": {"name": "r²SCAN linear response, with a classical Monte Carlo", "program": "The DFT code and UppASD 6.0.2"}, "notes": ["These values belong to the calculated collinear order, which may well not be the real one, and another order would have others.", "The spins are turned slightly, with all the electrons free to relax, and the energy is mapped on E = −Σ J e·e over pairs of unit vectors, so a positive J favours parallel spins.", "The response leaves out the U with which the crystal was relaxed.", "The model leaves out anisotropy, which can hold a collinear order against a small gain.", "The Curie–Weiss temperature is much rougher than an ordering temperature, and can have the wrong sign where couplings compete.", "A coupling's neighbours are the number of such pairs that an atom of its first site has, on average.", "With the same couplings, quantum spins S would have mean-field and Curie–Weiss temperatures (S + 1)/S times as large as these classical ones.", "The remaining notes are on the crystal's structure and ground state.", "In our tests on oxides, the gap in r²SCAN with a U missed measured ones by 0.5 eV on average, and was about as often too wide as too narrow.", "r²SCAN+U can choose the wrong magnetic order, or give one to a crystal that really has none."], "caution": "Some of these results are doubtful; see the notes after them.", "structure": {"cell": {"a": 5.068, "b": 3.118, "c": 7.317, "beta": 100.73}, "sites": [["Ga", "2e", 0.1533, 0.25, 0.1538], ["V", "2e", 0.2748, 0.25, 0.582], ["O", "2e", 0.4662, 0.25, 0.36], ["O", "2e", 0.7881, 0.25, 0.9628], ["O", "2e", 0.966, 0.25, 0.3579]], "relaxed_in": "r²SCAN+U (U = 1 eV on V)", "starting_structure": "a calculated one from the Alexandria database"}, "values": {"neel_temperature_K": null, "mean_field_temperature_K": null, "curie_weiss_temperature_K": -242, "model_keeps_the_order": false, "magnon_bandwidth_meV": null, "mean_spins_with_what_they_induce_μB": {"V": 1.91}, "chief_couplings": [{"pair": "V–V", "distance_Å": 3.12, "neighbours": 2, "spins": "opposed", "J_meV": -28.9}, {"pair": "V–V", "distance_Å": 3.18, "neighbours": 1, "spins": "opposed", "J_meV": -2.3}, {"pair": "V–V", "distance_Å": 3.18, "neighbours": 1, "spins": "parallel", "J_meV": 0.4}, {"pair": "V–V", "distance_Å": 3.22, "neighbours": 1, "spins": "opposed", "J_meV": -2.5}, {"pair": "V–V", "distance_Å": 3.22, "neighbours": 1, "spins": "parallel", "J_meV": -0.4}]}, "ground_state": {"method": "r²SCAN+U", "program": "dft", "energy_above_hull_meV_per_atom": 114, "magnetic_order": "antiferromagnetic"}, "notes_on_the_results": {"notes": ["In this calculation it is an insulator.", "All of one atom's couplings add up to: V +61.8 meV. In such a sum each counts as positive where it favours this order. The model fades them out between 7 and 14 Å, and each sum is of the faded ones, though the chief couplings are given whole. Pairs that the crystal's symmetry relates have different couplings in this order, which no Heisenberg model on a rigid lattice would give. The couplings are therefore averaged for all but the magnons, and then add up to: V +56.9 meV. In the model, parallel spins lie 60 meV per spin above this order, with the structure held.", "Cooled in UppASD, the model ends in a spiral or canted state, 0.43 meV per spin below this order. That gain is 1.5% of the cooled state's energy. In that state the V–V pairs at 3.22 Å that are opposed in this order have a mean cosine of +0.76, and the V–V pairs at 3.22 Å that are parallel in this order have a mean cosine of −0.76.", "In a classical Monte Carlo (UppASD) the cooled state orders at 20 K, against 223 K in mean field. Since that state isn't the collinear order that was calculated, neither of its temperatures is given as a value. In one direction its order has next to no stiffness, since its layers or chains are hardly coupled or since couplings cancel, and a lone layer or chain of such spins never quite orders. So the Monte Carlo's figure is only an estimate: the temperature at which the order spreads across the finite sample that was simulated, or across one of its layers. Whether and where the real crystal orders would depend on its anisotropy and on quantum fluctuations, which are left out.", "The response is on a k-mesh of 96 points, with a smearing of 0.05 eV.", "The remaining notes are on the crystal's structure and ground state.", "The crystal lies 114 meV per atom above another structure of this formula, one from our own calculations in space group C2/c."]}, "run_times": {"this_property": ["r²SCAN single point (20 atoms, 72 k-points, spin-polarised, light settings): 17 s on 16 vCPUs (AMD EPYC).", "r²SCAN single point with exchange couplings (20 atoms, 96 k-points, spin-polarised): 6.0 min on 16 vCPUs (Intel Xeon).", "UppASD, classical Heisenberg Monte Carlo temperature scan with the model's ground state and spin waves (4 spins and 398 couplings per cell, supercells of some thousands of spins): 3.3 min on 2 vCPUs (AMD EPYC).", "UppASD, classical Heisenberg Monte Carlo temperature scan with the model's ground state and spin waves, repeated with runs 16 times as long (4 spins and 398 couplings per cell, supercells of some thousands of spins): 17 min on 4 vCPUs (AMD EPYC).", "Together these used 2.9 vCPU-hours."]}}